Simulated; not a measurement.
{"formula": "Li3NdY2Se6", "space_group": "C2/m", "property": "band gap", "method": {"name": "HSE06, without phonons or spin–orbit coupling", "program": "our DFT code", "known_error": "In our tests on six semiconductors with 4f electrons in the core, HSE06's gap was narrower than the measured one, mostly an edge of absorption, by 0.35 eV on average and by up to 0.6."}, "notes": ["Real 4f levels can lie within the gap, and absorb light below it.", "Coordinates of k are in the reciprocal axes of the conventional cell.", "The remaining notes are on the crystal's structure and ground state.", "Nd is calculated as trivalent, with its 4f electrons held in the core, so their moment and levels are left out. Its PAW file is pslibrary's, regenerated with an added f projector that was set by agreement with VASP."], "structure": {"cell": {"a": 7.118, "b": 12.333, "c": 6.926, "beta": 109.99}, "sites": [["Li", "2a", 0, 0, 0], ["Li", "4g", 0, 0.3305, 0], ["Nd", "2d", 0, 0.5, 0.5], ["Y", "4h", 0, 0.1665, 0.5], ["Se", "4i", 0.2432, 0, 0.7547], ["Se", "8j", 0.245, 0.1708, 0.2469]], "relaxed_in": "r²SCAN", "starting_structure": "a calculated one from the Alexandria database"}, "values": {"band_gap_eV": 2.3, "gap_type": "indirect", "valence_top_at": "Γ", "conduction_bottom_at": "zone-boundary point k = (0, 1, 0)", "least_direct_gap_eV": 2.86, "least_direct_gap_at": "zone-boundary point k = (0.5, 0.5, −0.5)"}, "ground_state": {"method": "r²SCAN", "program": "our DFT code", "energy_above_hull_meV_per_atom": 2, "band_gap_eV": 1.9, "magnetic_order_without_4f_moments": "none"}, "run_times": {"this_property": ["Our DFT code, HSE06 single point with band energies (12 atoms, 36 k-points, bands at 3 k-points): 1.9 min on 16 vCPUs (Intel Xeon)."]}}